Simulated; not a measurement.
{"formula": "C5H9DyN2O8", "space_group": "C222_1", "property": "band gap", "method": {"name": "HSE06, without phonons or spin–orbit coupling", "program": "our DFT code"}, "notes": ["Real 4f levels can lie within the gap, and absorb light below it.", "Coordinates of k are in the reciprocal axes of the conventional cell.", "The remaining notes are on the crystal's structure and ground state.", "Dy is calculated as trivalent, with its 4f electrons held in the core, so their moment and levels are left out. Its PAW file is pslibrary's, regenerated with an added f projector that was set by agreement with VASP."], "values": {"band_gap_eV": 6.36, "gap_type": "indirect", "valence_top_at": "Γ", "conduction_bottom_at": "zone-boundary point k = (0.5, 0.5, 0)", "least_direct_gap_eV": 6.42, "least_direct_gap_at": "Γ"}, "structure": {"cell": {"a": 6.61, "b": 18.393, "c": 8.362}, "sites": [["N", "8c", 0.1403, 0.0603, 0.3335], ["H", "4a", 0.2559, 0, 0], ["H", "4b", 0, 0.1525, 0.25], ["H", "4b", 0, 0.813, 0.25], ["H", "8c", 0.1588, 0.0052, 0.3276], ["H", "8c", 0.1953, 0.2099, 0.0505], ["H", "8c", 0.2373, 0.0911, 0.3999], ["Dy", "4b", 0, 0.3568, 0.25], ["C", "4a", 0.4229, 0, 0], ["C", "4b", 0, 0.0933, 0.25], ["C", "4b", 0, 0.8728, 0.25], ["C", "8c", 0.2295, 0.2564, 0.9712], ["O", "8c", 0.0137, 0.4494, 0.0699], ["O", "8c", 0.1654, 0.0953, 0.7738], ["O", "8c", 0.1745, 0.3183, 0.0166], ["O", "8c", 0.1789, 0.256, 0.3426]], "relaxed_in": "r²SCAN+rVV10", "starting_structure": "a measured one from the Crystallography Open Database"}, "ground_state": {"method": "r²SCAN+rVV10", "program": "our DFT code", "energy_above_hull_meV_per_atom": 125, "band_gap_eV": 5.08, "magnetic_order_without_4f_moments": "none"}, "notes_on_the_results": {"on_the_method": {"known_error": "In our tests on 19 crystals other than halides to which it gave over 6 eV, HSE06 missed the measured gap, mostly an edge of absorption, by 0.65 eV on average, and was usually too narrow."}}, "run_times": {"this_property": ["Our DFT code, HSE06 single point with band energies (50 atoms, 15 k-points, bands at 7 k-points): 4.7 min on 16 vCPUs (AMD EPYC)."]}}